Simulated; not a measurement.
{"formula": "Sr3YFeO6", "space_group": "R-3c", "property": "band gap and magnetic moments under pressure", "method": {"name": "r²SCAN+U (U = 2.5 eV on Fe), from cells of slightly less and more volume with the shape and atoms relaxed, at 0 K", "program": "dft", "known_error": "In our tests of r²SCAN on nine mostly stiff crystals without moments, the gap's dE/d ln V was on average 1.0 eV from the measured one and its dE/dP 7 meV per GPa, though a soft crystal's error per GPa can be many times that, and those tests say nothing of a magnet's slopes."}, "notes": ["The remaining notes are on the crystal's structure and ground state.", "In our tests on oxides, the gap in r²SCAN with a U missed measured ones by 0.5 eV on average, and was about as often too wide as too narrow.", "r²SCAN+U can choose the wrong magnetic order, or give one to a crystal that really has none."], "values": {"gap_slope_with_pressure_meV_per_GPa": -10.9, "gap_slope_with_log_volume_eV": 1.21, "least_direct_gap_slope_with_log_volume_eV": 1.15, "log_moment_slope_with_log_volume": 0.02, "hydrostatic_bulk_modulus_GPa": 111}, "structure": {"cell": {"a": 9.804, "c": 11.37}, "sites": [["Sr", "18e", 0.3664, 0, 0.25], ["Fe", "6b", 0, 0, 0], ["Y", "6a", 0, 0, 0.25], ["O", "36f", 0.021, 0.176, 0.3889]], "relaxed_in": "r²SCAN+U (U = 2.5 eV on Fe)", "starting_structure": "a guess, made by putting other elements into a known structure and scaling its cell"}, "ground_state": {"method": "r²SCAN+U", "program": "dft", "energy_above_hull_meV_per_atom": 27, "band_gap_eV": 2.42, "magnetic_order": "antiferromagnetic"}, "notes_on_the_results": {"notes": ["With 2% less and more volume (steps of 0.02 in ln V), and the shape and atoms relaxed, in the same magnetic order, the pressure changes by +2.32 and −2.12 GPa, which is a bulk modulus of 111 GPa. Each 1% of volume changes a by 0.38% and c by 0.24%.", "The r²SCAN+U gap changes by −25 meV when squeezed and by +23 meV when stretched, so dE/d ln V is 1.21 eV and dE/dP is −10.9 meV per GPa.", "The least direct gap changes by −24 meV when squeezed and by +22 meV when stretched, so its dE/d ln V is 1.15 eV and its dE/dP is −10.4 meV per GPa.", "The integral of the spin density's size, which is 0.46 μB per atom, changes by −0.04% when squeezed and by +0.04% when stretched, so d ln m/d ln V is 0.02."]}, "run_times": {"this_property": ["r²SCAN+U relaxation in a fixed cell, 5 runs (44 atoms, 4×4×4 k-mesh, spin-polarised): from 66 s (1 step) to 92 s (3 steps) on 16 vCPUs (AMD EPYC), summing to 6.8 min.", "r²SCAN+U single point with band energies, 3 runs (44 atoms, 4×4×4 k-mesh, spin-polarised): from 73 s (bands at 24 k-points) to 87 s (bands at 25 k-points) on 16 vCPUs (AMD EPYC), summing to 3.9 min.", "Together these used 2.9 vCPU-hours."]}}